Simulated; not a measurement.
{"formula": "Ba2Cu3VS6", "space_group": "C2/c", "property": "refractive index and optical absorption", "method": {"name": "r²SCAN by independent particles, moved to HSE06's gap, without excitons, local fields, phonons or spin–orbit coupling", "program": "dft", "known_error": "In our tests on 54 crystals with direct gaps over 1.2 eV, it missed the refractive index measured below the gap by 3% on average, while Abbe numbers were about a quarter too high, and absorption near the edge was often only half the measured."}, "notes": ["The onsets share the error of HSE06's gap. In our tests on nine compounds of Cu with an early transition metal, HSE06 was usually too wide, by 0.3 eV on average, and in two such oxides of Ag it was within 0.25.", "Coordinates of k are in the reciprocal axes of the conventional cell.", "The remaining notes are on the crystal's structure and ground state.", "r²SCAN puts Cu's and Ag's filled d levels too high, so such a compound's gap is typically 0.6 to 1.1 eV too narrow, and can close."], "structure": {"cell": {"a": 15.148, "b": 8.961, "c": 10.634, "beta": 133.05}, "sites": [["Ba", "8f", 0.1819, 0.0334, 0.0571], ["Cu", "4e", 0, 0.6651, 0.25], ["Cu", "8f", 0.0103, 0.3348, 0.508], ["V", "4e", 0, 0.3609, 0.25], ["S", "8f", 0.1139, 0.5005, 0.9812], ["S", "8f", 0.1214, 0.1871, 0.7399], ["S", "8f", 0.1209, 0.2268, 0.2554]], "relaxed_in": "r²SCAN", "starting_structure": "a calculated one from the Materials Project"}, "values": {"refractive_index_at_long_wavelengths": 2.76, "electronic_permittivity": 7.62, "refractive_index_at_589_nm": 3.21, "refractive_index_at_589_nm_by_polarisation": {"perpendicular to the bc plane": 2.99, "along c": 3.27, "along b": 3.35}, "birefringence_at_long_wavelengths": 0.222, "birefringence_at_589_nm": 0.357, "abbe_number": null, "onset_of_direct_absorption_at_1_per_μm_eV": 1.72, "onset_above_band_gap_eV": 0.17, "onset_of_direct_absorption_at_10_per_μm_eV": 1.89, "direct_absorption_at_589_nm_per_μm": 19, "efficiency_of_an_ideal_solar_cell_0.5_μm_thick_by_direct_absorption_percent": 25.6}, "ground_state": {"method": "r²SCAN", "program": "dft", "energy_above_hull_meV_per_atom": 23, "magnetic_order": "none"}, "notes_on_the_results": {"notes": ["Every transition is moved up by 0.75 eV, which makes the least direct gap 1.66 eV, as in HSE06. The band gap in HSE06 is 1.55 eV, and without phonons nothing is absorbed between the two.", "The transition across r²SCAN's least direct gap, at a point near k = (0.95, 0.12, −0.03), is forbidden or nearly so: its Kane energy 2|p|²/m is under 0.01 eV. No transition at that point up to 3.0 eV higher has a mean Kane energy of 1 eV.", "The polarisations' onsets lie close together: their spread, from where one reaches 1 per μm to where all do, is 0.03 eV.", "Up to 9 eV, the mean ε₂, smoothed, has peaks of 7.0 at 2.6 eV and 7.2 at 6.0 eV.", "Light of 589 nm lies above the direct gap, so the index there is the real part of a complex one, which we haven't tested and which can change fast with the wavelength. The mean index doesn't rise from 656 nm to 486, where it is 3.59 and 3.08, so it has no Abbe number.", "Sunlight (AM1.5G) offers 27.2 mA/cm² above the band gap of 1.55 eV, of which a film 500 nm thick on a mirror, with no reflection at its front, absorbs 22.3 by direct transitions. With only the radiative loss of a perfect absorber with that gap, a film's efficiency would be 25.6%."]}, "run_times": {"this_property": ["HSE06 single point with band energies (24 atoms, 3×3×3 k-mesh, bands at 4 k-points): 54 s on 32 vCPUs (AMD EPYC).", "r²SCAN single point with independent-particle optics, 2 runs (24 atoms, 4×4×4 k-mesh): 36 s (1 k-point for the optics, 65 empty bands) and 21 min (129 empty bands) on 16 vCPUs (AMD EPYC).", "Together these used 6.1 vCPU-hours."]}}